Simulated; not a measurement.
{"formula": "Rb2Np2PuSe6", "space_group": "C2/m", "property": "band gap", "method": {"name": "HSE06, without phonons or spin–orbit coupling", "program": "dft", "known_error": "In our tests HSE06 gave no result for about one crystal in 500."}, "notes": ["The remaining notes are on the crystal's structure and ground state.", "A partly filled 5f shell has several states in r²SCAN, and a calculation can end in one that is up to 0.1 eV per atom above the lowest, with another gap and another ranking of the magnetic orders.", "The ground state's moments on neptunium and plutonium are the spins alone, without the orbital moments that spin–orbit coupling brings. The real moments on neptunium and plutonium, and their order, may be quite different, or they may vanish.", "r²SCAN puts the filled 5f levels of neptunium and plutonium too high and the empty ones too low, so the real gap may be much wider than r²SCAN's.", "r²SCAN+rVV10 can choose the wrong magnetic order, or give one to a crystal that really has none."], "values": {"band_gap_eV": null}, "structure": {"cell": {"a": 7.31, "b": 12.717, "c": 8.377, "beta": 107.05}, "sites": [["Rb", "4g", 0, 0.167, 0], ["Np", "4h", 0, 0.334, 0.5], ["Pu", "2c", 0, 0, 0.5], ["Se", "4i", 0.2642, 0, 0.3054], ["Se", "8j", 0.2297, 0.1662, 0.6948]], "relaxed_in": "r²SCAN+rVV10", "starting_structure": "a calculated one from the Alexandria database"}, "ground_state": {"method": "r²SCAN+rVV10", "program": "dft", "energy_above_hull_meV_per_atom": 9, "band_gap_eV": 0.06, "magnetic_order": "antiferromagnetic"}, "notes_on_the_results": {"notes": ["HSE06 gave no result. The electrons did not reach self-consistency."]}, "run_times": {"this_property": ["HSE06 single point with band energies, with its SCF unconverged, 4 runs (44 atoms, 9 k-points, bands at 3 k-points, spin-polarised): 5.2 to 37 min each on 32 vCPUs, summing to 84 min.", "PBEsol+U single point, 3 runs (44 atoms, 4 k-points, spin-polarised): 84 s to 2.6 min each on 16 vCPUs (Intel Xeon), summing to 5.5 min.", "PBEsol+U search for the lowest filling of the orbitals (44 atoms, 4 k-points, spin-polarised, light settings): 36 min on 16 vCPUs (Intel Xeon).", "Together these used 56 vCPU-hours."]}}